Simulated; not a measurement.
{"formula": "CaMnRhAs2", "space_group": "I-4m2", "property": "magnetic ordering temperature, exchange couplings and magnons", "method": {"name": "r²SCAN linear response, with a classical Monte Carlo", "program": "The DFT code and UppASD 6.0.2"}, "notes": ["The spins are turned slightly, with all the electrons free to relax, and the energy is mapped on E = −Σ J e·e over pairs of unit vectors, so a positive J favours parallel spins.", "The model leaves out anisotropy, which can hold a collinear order against a small gain.", "The Curie–Weiss temperature is much rougher than an ordering temperature, and can have the wrong sign where couplings compete.", "A coupling's neighbours are the number of such pairs that an atom of its first site has, on average.", "The remaining notes are on the crystal's structure and ground state.", "r²SCAN can give a metal moments that are too large, or that the real one lacks, and can choose the wrong order."], "caution": "Some of these results are doubtful; see the notes after them.", "values": {"neel_temperature_K": null, "mean_field_temperature_K": null, "curie_weiss_temperature_K": -610, "model_keeps_the_order": false, "magnon_bandwidth_meV": null, "mean_spins_with_what_they_induce_μB": {"Mn": 3.85}, "chief_couplings": [{"pair": "Mn–Mn", "distance_Å": 4.02, "neighbours": 2, "spins": "opposed", "J_meV": -15.2}, {"pair": "Mn–Mn", "distance_Å": 4.02, "neighbours": 2, "spins": "parallel", "J_meV": -1.2}, {"pair": "Mn–Mn", "distance_Å": 5.68, "neighbours": 4, "spins": "opposed", "J_meV": -24.0}, {"pair": "Mn–Mn", "distance_Å": 6.46, "neighbours": 8, "spins": "half opposed", "J_meV": -2.2}, {"pair": "Mn–Mn", "distance_Å": 8.03, "neighbours": 2, "spins": "parallel", "J_meV": -1.9}, {"pair": "Mn–Mn", "distance_Å": 8.03, "neighbours": 2, "spins": "parallel", "J_meV": 0.2}, {"pair": "Mn–Mn", "distance_Å": 8.6, "neighbours": 16, "spins": "half opposed", "J_meV": -0.41}, {"pair": "Mn–Mn", "distance_Å": 8.98, "neighbours": 4, "spins": "parallel", "J_meV": -1.4}, {"pair": "Mn–Mn", "distance_Å": 8.98, "neighbours": 4, "spins": "opposed", "J_meV": -0.1}]}, "structure": {"cell": {"a": 4.016, "c": 11.608}, "sites": [["Ca", "2a", 0, 0, 0], ["Mn", "2c", 0, 0.5, 0.25], ["Rh", "2d", 0, 0.5, 0.75], ["As", "4e", 0, 0, 0.3765]], "relaxed_in": "r²SCAN", "starting_structure": "a calculated one from the Alexandria database"}, "ground_state": {"method": "r²SCAN", "program": "dft", "energy_above_hull_meV_per_atom": 97, "magnetic_order": "antiferromagnetic"}, "notes_on_the_results": {"notes": ["In this calculation it is a metal.", "All of one atom's couplings add up to: Mn +118 meV. In such a sum each counts as positive where it favours this order. The model fades them out between 12 and 24 Å, and each sum is of the faded ones, though the chief couplings are given whole. Pairs that the crystal's symmetry relates have different couplings in this order, which no Heisenberg model on a rigid lattice would give. One cause may be that the order strains the cell, so that the pairs' lengths differ from those listed by up to 0.03 Å. The couplings are therefore averaged, and then add up to: Mn +91.0 meV. In the model, parallel spins lie 124 meV per spin above this order, with the structure held.", "Cooled in UppASD, the model ends in a spiral or canted state, 1.4 meV per spin below this order. That gain is 3.0% of the cooled state's energy. In that state the Mn–Mn pairs at 6.46 Å that are parallel in this order have a mean cosine of −0.14, and the Mn–Mn pairs at 6.46 Å that are opposed in this order have a mean cosine of −0.07. That is for the averaged couplings. With those that were calculated, a small turn lowers this order's energy.", "In a classical Monte Carlo (UppASD) the cooled state orders at 192 K, against 362 K in mean field. Since that state isn't the collinear order that was calculated, neither of its temperatures is given as a value. Couplings from small turns may not hold so far from the calculated order, so they suggest only that turning some spins would lower it.", "The response is on a k-mesh of 576 points, with a smearing of 0.1 eV.", "A metal's distant couplings converge slowly. In our test on 142 metals of up to 16 atoms, by the force theorem, a k-mesh 1.5 times as fine, with the couplings faded out by 36 Å, changed the mean-field temperature by a median 1%. It changed those stiffnesses and magnon speeds that we would give as values by a median 3%, and one in ten by over 14%, and it reversed the order's stability against small turns in 9 of the metals.", "The remaining notes are on the crystal's structure and ground state.", "In its magnetic order, a distortion strains the crystal by up to 0.4% and shifts atoms by up to 0.02 Å, which is averaged out in the structure that is given."]}, "run_times": {"this_property": ["r²SCAN single point (10 atoms, 100 k-points, spin-polarised, light settings): 39 s on 4 vCPUs (Intel Xeon).", "r²SCAN single point with exchange couplings (10 atoms, 576 k-points, spin-polarised): 7.1 min on 16 vCPUs (Intel Xeon).", "UppASD, classical Heisenberg Monte Carlo temperature scan with the model's ground state (2 spins and 632 couplings per cell, supercells of some thousands of spins): 12 min on 2 vCPUs (AMD EPYC).", "Together these used 2.3 vCPU-hours."]}}